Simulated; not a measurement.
{"formula": "MnSbSe2Br", "space_group": "Pnma", "property": "shifts of the vibrations at Γ with pressure", "method": {"name": "harmonic modes at Γ, from force constants by displacements in r²SCAN+rVV10, in cells with 2% less and more volume, with the shape and atoms relaxed, in the same magnetic order", "program": "The DFT code, with our own scripts for the modes and their slopes", "known_error": "We haven't tested a magnet's slopes against measurement, but in 14 insulators without moments, half of 62 measured slopes, all under 10 cm⁻¹ per GPa, were met within 0.4."}, "notes": ["A Grüneisen parameter is −d ln ν/d ln V, and a slope is that times the frequency over the bulk modulus, both at zero pressure and 0 K.", "Under 50 cm⁻¹ neither a Grüneisen parameter nor a slope counts as a value, since a small error in the forces can change them much.", "In our tests, two codes' Grüneisen parameters differed by up to 0.15 for lines above 170 cm⁻¹, and mostly by up to 0.4 for those from 90 to 150, and none under 90 was compared. For a line near 90 cm⁻¹ that pressure softens fast, they were −5.9 and −4.4.", "Polar modes are taken at their transverse frequencies.", "The magnetic order lowers the symmetry, and so splits some lines. Their means are given.", "The values leave out spin–orbit coupling.", "The remaining notes are on the crystal's structure and ground state.", "Without a U, the gap in r²SCAN+rVV10 of a compound with moments on an open d shell can be several times too narrow.", "r²SCAN+rVV10 can choose the wrong magnetic order, or give one to a crystal that really has none."], "values": {"highest_mode_slope_cm-1_per_GPa": 1.3, "highest_mode_gruneisen_parameter": 0.21, "least_gruneisen_parameter_of_modes_from_50_cm-1": -0.01, "modes": [{"frequency_cm-1": 38, "symmetry": "Au", "allowed_in": "neither Raman nor infrared", "gruneisen_parameter": null, "slope_cm-1_per_GPa": null, "kinetic_energy_and_motion": "Sb 61%, Se 27%"}, {"frequency_cm-1": 41, "symmetry": "B3u", "allowed_in": "infrared", "gruneisen_parameter": null, "slope_cm-1_per_GPa": null, "kinetic_energy_and_motion": "Br 40%, Se 30%, Sb 21%"}, {"frequency_cm-1": 41, "symmetry": "Ag", "allowed_in": "Raman", "gruneisen_parameter": null, "slope_cm-1_per_GPa": null, "kinetic_energy_and_motion": "Se 42%, Br 30%, Mn 20%"}, {"frequency_cm-1": 41, "symmetry": "B1g", "allowed_in": "Raman", "gruneisen_parameter": null, "slope_cm-1_per_GPa": null, "kinetic_energy_and_motion": "Sb 83%, Se 17%"}, {"frequency_cm-1": 43, "symmetry": "B3g", "allowed_in": "Raman", "gruneisen_parameter": null, "slope_cm-1_per_GPa": null, "kinetic_energy_and_motion": "Sb 85%"}, {"frequency_cm-1": 48, "symmetry": "B2g", "allowed_in": "Raman", "gruneisen_parameter": null, "slope_cm-1_per_GPa": null, "kinetic_energy_and_motion": "Sb 58%, Se 33%"}, {"frequency_cm-1": 50, "symmetry": "B1u", "allowed_in": "infrared", "gruneisen_parameter": null, "slope_cm-1_per_GPa": null, "kinetic_energy_and_motion": "Sb 55%, Se 30%"}, {"frequency_cm-1": 60, "symmetry": "Au", "allowed_in": "neither Raman nor infrared", "gruneisen_parameter": 1.6, "slope_cm-1_per_GPa": 2.6, "kinetic_energy_and_motion": "Br 56%, Mn 32%"}, {"frequency_cm-1": 60, "symmetry": "B1g", "allowed_in": "Raman", "gruneisen_parameter": 2.2, "slope_cm-1_per_GPa": 3.6, "kinetic_energy_and_motion": "Br 50%, Mn 45%"}, {"frequency_cm-1": 61, "symmetry": "B2u", "allowed_in": "infrared", "gruneisen_parameter": 1.2, "slope_cm-1_per_GPa": 2.1, "kinetic_energy_and_motion": "Sb 42%, Br 33%, Mn 21%"}, {"frequency_cm-1": 65, "symmetry": "B3g", "allowed_in": "Raman", "gruneisen_parameter": 2.0, "slope_cm-1_per_GPa": 3.5, "kinetic_energy_and_motion": "Br 52%, Mn 45%"}, {"frequency_cm-1": 66, "symmetry": "Ag", "allowed_in": "Raman", "gruneisen_parameter": 0.9, "slope_cm-1_per_GPa": 1.7, "kinetic_energy_and_motion": "Sb 34%, Mn 24%, Br 22%"}, {"frequency_cm-1": 67, "symmetry": "B1u", "allowed_in": "infrared", "gruneisen_parameter": 1.1, "slope_cm-1_per_GPa": 2.0, "kinetic_energy_and_motion": "Br 82%, Sb 15%"}, {"frequency_cm-1": 69, "symmetry": "B3u", "allowed_in": "infrared", "gruneisen_parameter": 2.4, "slope_cm-1_per_GPa": 4.5, "kinetic_energy_and_motion": "Sb 32%, Br 30%, Se 27%"}, {"frequency_cm-1": 74, "symmetry": "B2g", "allowed_in": "Raman", "gruneisen_parameter": 2.5, "slope_cm-1_per_GPa": 5.1, "kinetic_energy_and_motion": "Br 67%, Mn 16%"}, {"frequency_cm-1": 78, "symmetry": "Ag", "allowed_in": "Raman", "gruneisen_parameter": 1.2, "slope_cm-1_per_GPa": 2.5, "kinetic_energy_and_motion": "Sb 60%, Se 29%"}, {"frequency_cm-1": 81, "symmetry": "B2g", "allowed_in": "Raman", "gruneisen_parameter": 1.9, "slope_cm-1_per_GPa": 4.2, "kinetic_energy_and_motion": "Br 65%, Sb 17%"}, {"frequency_cm-1": 85, "symmetry": "B3u", "allowed_in": "infrared", "gruneisen_parameter": 0.8, "slope_cm-1_per_GPa": 2.0, "kinetic_energy_and_motion": "Br 40%, Se 24%, Sb 20%"}, {"frequency_cm-1": 87, "symmetry": "B2u", "allowed_in": "infrared", "gruneisen_parameter": 2.1, "slope_cm-1_per_GPa": 4.9, "kinetic_energy_and_motion": "Se 69%, Sb 17%; stretches Sb–Se"}, {"frequency_cm-1": 87, "symmetry": "Au", "allowed_in": "neither Raman nor infrared", "gruneisen_parameter": 2.0, "slope_cm-1_per_GPa": 4.9, "kinetic_energy_and_motion": "Se 80%, Sb 19%; stretches Sb–Se"}, {"frequency_cm-1": 88, "symmetry": "Ag", "allowed_in": "Raman", "gruneisen_parameter": 1.6, "slope_cm-1_per_GPa": 3.8, "kinetic_energy_and_motion": "Br 73%"}, {"frequency_cm-1": 93, "symmetry": "B1u", "allowed_in": "infrared", "gruneisen_parameter": 2.0, "slope_cm-1_per_GPa": 5.1, "kinetic_energy_and_motion": "Br 44%, Mn 21%, Sb 18%"}, {"frequency_cm-1": 95, "symmetry": "B2g", "allowed_in": "Raman", "gruneisen_parameter": 1.7, "slope_cm-1_per_GPa": 4.4, "kinetic_energy_and_motion": "Sb 39%, Se 33%, Br 20%"}, {"frequency_cm-1": 99, "symmetry": "B3u", "allowed_in": "infrared", "gruneisen_parameter": 0.7, "slope_cm-1_per_GPa": 1.9, "kinetic_energy_and_motion": "Mn 34%, Br 32%, Se 21%"}, {"frequency_cm-1": 105, "symmetry": "Ag", "allowed_in": "Raman", "gruneisen_parameter": 1.4, "slope_cm-1_per_GPa": 3.9, "kinetic_energy_and_motion": "Se 27%, Sb 27%, Br 26%"}, {"frequency_cm-1": 107, "symmetry": "B3g", "allowed_in": "Raman", "gruneisen_parameter": 1.5, "slope_cm-1_per_GPa": 4.4, "kinetic_energy_and_motion": "Se 91%"}, {"frequency_cm-1": 110, "symmetry": "B1g", "allowed_in": "Raman", "gruneisen_parameter": 1.7, "slope_cm-1_per_GPa": 5.2, "kinetic_energy_and_motion": "Se 90%"}, {"frequency_cm-1": 110, "symmetry": "B1u", "allowed_in": "infrared", "gruneisen_parameter": 2.1, "slope_cm-1_per_GPa": 6.4, "kinetic_energy_and_motion": "Se 78%, Mn 15%"}, {"frequency_cm-1": 121, "symmetry": "B2g", "allowed_in": "Raman", "gruneisen_parameter": 1.6, "slope_cm-1_per_GPa": 5.3, "kinetic_energy_and_motion": "Se 89%"}, {"frequency_cm-1": 133, "symmetry": "B2u", "allowed_in": "infrared", "gruneisen_parameter": 0.4, "slope_cm-1_per_GPa": 1.5, "kinetic_energy_and_motion": "Se 47%, Mn 32%; stretches Mn–Br and Sb–Se"}, {"frequency_cm-1": 137, "symmetry": "Ag", "allowed_in": "Raman", "gruneisen_parameter": 1.5, "slope_cm-1_per_GPa": 5.5, "kinetic_energy_and_motion": "Se 80%; stretches Sb–Se"}, {"frequency_cm-1": 137, "symmetry": "Au", "allowed_in": "neither Raman nor infrared", "gruneisen_parameter": 0.6, "slope_cm-1_per_GPa": 2.3, "kinetic_energy_and_motion": "Se 60%, Mn 17%, Br 15%; stretches Sb–Se and Mn–Br"}, {"frequency_cm-1": 141, "symmetry": "B3u", "allowed_in": "infrared", "gruneisen_parameter": 1.2, "slope_cm-1_per_GPa": 4.5, "kinetic_energy_and_motion": "Se 83%; stretches Sb–Se"}, {"frequency_cm-1": 146, "symmetry": "B3g", "allowed_in": "Raman", "gruneisen_parameter": 0.5, "slope_cm-1_per_GPa": 1.9, "kinetic_energy_and_motion": "Se 71%; stretches Sb–Se"}, {"frequency_cm-1": 148, "symmetry": "B1g", "allowed_in": "Raman", "gruneisen_parameter": 0.4, "slope_cm-1_per_GPa": 1.6, "kinetic_energy_and_motion": "Se 78%, Sb 15%; stretches Sb–Se"}, {"frequency_cm-1": 150, "symmetry": "Au", "allowed_in": "neither Raman nor infrared", "gruneisen_parameter": 0.9, "slope_cm-1_per_GPa": 3.5, "kinetic_energy_and_motion": "Mn 44%, Se 29%, Br 23%; stretches Mn–Br"}, {"frequency_cm-1": 152, "symmetry": "B1g", "allowed_in": "Raman", "gruneisen_parameter": 1.1, "slope_cm-1_per_GPa": 4.5, "kinetic_energy_and_motion": "Mn 53%, Br 35%; stretches Mn–Br"}, {"frequency_cm-1": 154, "symmetry": "B3g", "allowed_in": "Raman", "gruneisen_parameter": 1.1, "slope_cm-1_per_GPa": 4.6, "kinetic_energy_and_motion": "Mn 47%, Br 30%, Se 21%; stretches Mn–Br"}, {"frequency_cm-1": 154, "symmetry": "B1u", "allowed_in": "infrared", "gruneisen_parameter": 0.4, "slope_cm-1_per_GPa": 1.7, "kinetic_energy_and_motion": "Mn 56%, Se 22%, Br 18%; stretches Mn–Br"}, {"frequency_cm-1": 155, "symmetry": "B2u", "allowed_in": "infrared", "gruneisen_parameter": 1.0, "slope_cm-1_per_GPa": 4.2, "kinetic_energy_and_motion": "Se 42%, Mn 31%, Br 22%; stretches Mn–Br"}, {"frequency_cm-1": 160, "symmetry": "B3u", "allowed_in": "infrared", "gruneisen_parameter": 0.4, "slope_cm-1_per_GPa": 1.8, "kinetic_energy_and_motion": "Mn 62%, Br 32%; stretches Mn–Br"}, {"frequency_cm-1": 167, "symmetry": "B2g", "allowed_in": "Raman", "gruneisen_parameter": 0.9, "slope_cm-1_per_GPa": 4.3, "kinetic_energy_and_motion": "Se 79%"}, {"frequency_cm-1": 167, "symmetry": "Ag", "allowed_in": "Raman", "gruneisen_parameter": 0.4, "slope_cm-1_per_GPa": 1.9, "kinetic_energy_and_motion": "Mn 40%, Br 39%, Se 20%; stretches Mn–Br"}, {"frequency_cm-1": 170, "symmetry": "B1u", "allowed_in": "infrared", "gruneisen_parameter": 1.25, "slope_cm-1_per_GPa": 5.8, "kinetic_energy_and_motion": "Se 60%, Mn 24%"}, {"frequency_cm-1": 170, "symmetry": "B2g", "allowed_in": "Raman", "gruneisen_parameter": 1.16, "slope_cm-1_per_GPa": 5.4, "kinetic_energy_and_motion": "Mn 61%, Br 21%, Se 17%"}, {"frequency_cm-1": 174, "symmetry": "B1u", "allowed_in": "infrared", "gruneisen_parameter": 1.33, "slope_cm-1_per_GPa": 6.4, "kinetic_energy_and_motion": "Se 64%, Mn 29%"}, {"frequency_cm-1": 187, "symmetry": "Ag", "allowed_in": "Raman", "gruneisen_parameter": 0.75, "slope_cm-1_per_GPa": 3.8, "kinetic_energy_and_motion": "Se 56%, Mn 24%, Sb 19%"}, {"frequency_cm-1": 191, "symmetry": "B3u", "allowed_in": "infrared", "gruneisen_parameter": 0.29, "slope_cm-1_per_GPa": 1.5, "kinetic_energy_and_motion": "Se 58%, Sb 36%; stretches Sb–Se"}, {"frequency_cm-1": 192, "symmetry": "B2g", "allowed_in": "Raman", "gruneisen_parameter": 0.78, "slope_cm-1_per_GPa": 4.1, "kinetic_energy_and_motion": "Mn 55%, Se 26%, Sb 18%"}, {"frequency_cm-1": 196, "symmetry": "B1u", "allowed_in": "infrared", "gruneisen_parameter": 0.42, "slope_cm-1_per_GPa": 2.2, "kinetic_energy_and_motion": "Sb 35%, Mn 33%, Se 31%; stretches Sb–Se"}, {"frequency_cm-1": 203, "symmetry": "B3u", "allowed_in": "infrared", "gruneisen_parameter": 1.9, "slope_cm-1_per_GPa": 10.6, "kinetic_energy_and_motion": "Se 54%, Mn 41%"}, {"frequency_cm-1": 207, "symmetry": "B2g", "allowed_in": "Raman", "gruneisen_parameter": 0.46, "slope_cm-1_per_GPa": 2.6, "kinetic_energy_and_motion": "Se 45%, Mn 28%, Sb 19%; stretches Sb–Se"}, {"frequency_cm-1": 210, "symmetry": "B2g", "allowed_in": "Raman", "gruneisen_parameter": 0.07, "slope_cm-1_per_GPa": 0.4, "kinetic_energy_and_motion": "Se 61%, Sb 29%; stretches Sb–Se"}, {"frequency_cm-1": 210, "symmetry": "Ag", "allowed_in": "Raman", "gruneisen_parameter": 1.54, "slope_cm-1_per_GPa": 8.9, "kinetic_energy_and_motion": "Se 62%, Mn 30%"}, {"frequency_cm-1": 212, "symmetry": "Ag", "allowed_in": "Raman", "gruneisen_parameter": 0.06, "slope_cm-1_per_GPa": 0.4, "kinetic_energy_and_motion": "Se 56%, Sb 34%; stretches Sb–Se"}, {"frequency_cm-1": 222, "symmetry": "B1u", "allowed_in": "infrared", "gruneisen_parameter": -0.01, "slope_cm-1_per_GPa": -0.1, "kinetic_energy_and_motion": "Se 57%, Sb 35%; stretches Sb–Se"}, {"frequency_cm-1": 226, "symmetry": "B3u", "allowed_in": "infrared", "gruneisen_parameter": 0.21, "slope_cm-1_per_GPa": 1.3, "kinetic_energy_and_motion": "Se 59%, Sb 39%; stretches Sb–Se"}], "bulk_modulus_GPa": 37, "percent_change_of_axes_for_1_percent_of_volume": {"a": 0.37, "b": 0.16, "c": 0.47}}, "structure": {"cell": {"a": 9.896, "b": 3.964, "c": 12.817}, "sites": [["Mn", "4c", 0.0032, 0.25, 0.2359], ["Sb", "4c", 0.3124, 0.25, 0.9621], ["Se", "4c", 0.0558, 0.25, 0.6168], ["Se", "4c", 0.2463, 0.25, 0.3219], ["Br", "4c", 0.4338, 0.25, 0.6108]], "relaxed_in": "r²SCAN+rVV10", "starting_structure": "a measured one from the Crystallography Open Database"}, "ground_state": {"method": "r²SCAN+rVV10", "program": "dft", "energy_above_hull_meV_per_atom": 0, "magnetic_order": "antiferromagnetic"}, "notes_on_the_results": {"notes": ["A separate calculation of its harmonic spectrum, by frozen waves, found no imaginary mode at its own wavevectors."]}, "run_times": {"this_property": ["r²SCAN+rVV10 relaxation in a fixed cell, 9 runs (40 atoms, 40 k-points, spin-polarised): from 62 s (3 steps) to 2.5 min (6 steps) on 16 vCPUs (AMD EPYC), summing to 17 min.", "r²SCAN+rVV10 finite-difference Γ-point phonons with their ground state, 3 runs (40 atoms, 24 k-points, spin-polarised): 26 to 76 min each on 16 vCPUs (Intel Xeon), summing to 2.4 h.", "Together these used 43 vCPU-hours."]}}